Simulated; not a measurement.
{"formula": "CdSnAsP", "space_group": "R3m", "property": "relaxed structure and formation energy", "method": {"name": "r²SCAN+rVV10", "program": "dft", "known_error": "On compounds with a large volume per atom in our tests, it missed measured formation enthalpies by 0.06 eV per atom and volumes by 1.7% on average. Its competing phases and elements may have used any of our builds. Put on one zero, their energies agreed within 0.13 meV per atom in nine of ten, but about one magnetic run in fifty ended in another state."}, "notes": ["A learned potential took the relaxation's first steps, and DFT finished it. No distortion of lower symmetry was looked for, except any that an order of spins or orbitals brings, so the crystal may be unstable against one.", "The values with spin–orbit coupling rest on a further run, with no atom moved. All the others leave it out.", "The hull is built from a list of measured and predicted phases of these elements, in the same method. Most of those were relaxed by a learned potential and then loosely by DFT, which in a few left the potential's cell as it was."], "caution": "Some of these results are doubtful; see the notes after them.", "values": {"formation_energy_eV_per_atom": -0.124, "energy_above_hull_meV_per_atom": 48, "cohesive_energy_eV_per_atom": 2.97, "band_gap_eV": 0.0, "states_at_fermi_level_per_eV_per_atom": 0.04, "unenhanced_sommerfeld_coefficient_mJ_per_K2_per_mol_of_atoms": 0.1, "density_g_per_cm3": 5.23, "volume_Å3_per_atom": 26.77, "magnetic_order": "none", "formation_energy_with_spin_orbit_eV_per_atom": -0.123, "band_gap_with_spin_orbit_eV": 0.0, "states_at_fermi_level_with_spin_orbit_per_eV_per_atom": 0.04, "dimensions_of_bonding": 3, "is_polar": true, "nearest_neighbours_Å": {"Sn–P": 2.45, "Cd–P": 2.51, "Sn–As": 2.69}, "neighbours": {"Cd": "3 P at 2.51 Å and 1 As at 2.76 Å [CdP₃As tetrahedron, angles 103 to 115°]", "Sn": "1 P at 2.45 Å and 3 As at 2.69 Å [SnPAs₃ tetrahedron, angles 104 to 115°]", "As": "3 Sn at 2.69 Å and 1 Cd at 2.76 Å", "P": "1 Sn at 2.45 Å and 3 Cd at 2.51 Å"}, "shortest_distances_of_other_pairs_Å": {"Cd–Sn": 3.87}, "lowest_mixture_of_other_formulas": [{"formula": "CdSnAs2", "space_group": "I-42d", "share_of_atoms": 0.5, "formation_energy_eV_per_atom": -0.181, "structure_is_from": "the Materials Project"}, {"formula": "CdSnP2", "space_group": "I-42d", "share_of_atoms": 0.5, "formation_energy_eV_per_atom": -0.164, "structure_is_from": "the Materials Project"}], "energy_above_that_mixture_meV_per_atom": 48}, "structure": {"cell": {"a": 4.238, "c": 20.658}, "sites": [["Cd", "3a", 0, 0, 0], ["Sn", "3a", 0, 0, 0.4784], ["As", "3a", 0, 0, 0.8662], ["P", "3a", 0, 0, 0.3597]], "relaxed_in": "r²SCAN+rVV10", "before_relaxation": {"source": "a calculated one from the Alexandria database", "space_group": "R3m", "cell": {"a": 4.299, "c": 20.962}, "sites": [["Cd", "3a", 0, 0, 0], ["Sn", "3a", 0, 0, 0.4777], ["As", "3a", 0, 0, 0.8654], ["P", "3a", 0, 0, 0.3592]]}}, "notes_on_the_results": {"notes": ["The states at the Fermi level are averaged over about 0.1 eV. Its bands overlap so little that this average may be what gives it most of them, so they and the Sommerfeld coefficient are only rough.", "Through its 1 As and 3 P, Cd shares corners with 6 Cd (Cd–P–Cd 115°) and 6 Sn. Through its 3 As and 1 P, Sn shares corners with 6 Cd and 6 Sn (Sn–As–Sn 104°).", "The formation energy is relative to hcp Cd, grey Sn, grey As and black P (measured enthalpies usually start from red P or else from white P, which lies higher).", "Another structure of this formula, one from OQMD in space group Cc, lies 46 meV per atom below the crystal. That structure has a formation energy of −0.170 eV per atom and 26.5 Å³ per atom, and is listed with 8 atoms in its primitive cell. On its own mesh of k-points, that structure's gap is 0.4 eV in r²SCAN+rVV10 (a full calculation, which looks between those k-points, may find it up to 1 eV narrower, or closed).", "No moments survive from a start with parallel spins.", "It has no gap, as the valence and conduction bands overlap, by at least 0.09 eV.", "With spin–orbit coupling it has no gap, as the valence and conduction bands overlap by at least 0.05 eV. Without it there is none, as they overlap by at least 0.09 eV. The two overlaps come from different k-points, so a change in them needn't all be the coupling's.", "Its bands, in r²SCAN+rVV10, touch or overlap only slightly, and that functional can close a real gap."]}, "run_times": {"relaxation_and_ground_state": ["The learned potential PET-MAD, first guess at the structure, which DFT may not use (4 atoms): 13 s on 4 vCPUs (AMD EPYC).", "r²SCAN+rVV10 single point, 3 runs (4 atoms): from 6 s (338 k-points, light settings) to 11 s (338 k-points, spin-polarised, light settings) on 4 vCPUs (AMD EPYC), summing to 24 s.", "r²SCAN+rVV10 relaxation (4 atoms, 392 k-points, 6 steps): 13 s on 4 vCPUs (AMD EPYC).", "r²SCAN+rVV10 relaxation (4 atoms, 2,048 k-points, 5 steps): 17 s on 16 vCPUs (AMD EPYC).", "r²SCAN+rVV10 single point with band energies, 3 runs (4 atoms, 500 k-points): from 7 s (bands at 21 k-points) to 15 s (bands at 213 k-points) on 4 vCPUs (AMD EPYC), summing to 30 s.", "r²SCAN+rVV10 single point with band energies (4 atoms, 500 k-points, bands at 664 k-points): 13 s on 16 vCPUs (AMD EPYC).", "r²SCAN+rVV10 single point with density of states (4 atoms, 1,372 k-points): 18 s on 4 vCPUs (AMD EPYC).", "r²SCAN+rVV10+SOC single point with density of states (4 atoms, 1,372 k-points): 18 s on 16 vCPUs (AMD EPYC).", "r²SCAN+rVV10+SOC single point with band energies (4 atoms, 1,372 k-points, bands at 9 k-points): 14 s on 16 vCPUs (AMD EPYC).", "Together these used 23 vCPU-minutes."]}}